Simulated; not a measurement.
{"formula": "CsKFeCl4", "space_group": "P2_1", "property": "magnetic ground state among collinear orders", "method": {"name": "r²SCAN+U+rVV10 (U = 2.5 eV on Fe)", "program": "dft", "known_error": "On oxides and halides with a U in our tests, it told rightly whether a magnet has a net moment or is an antiferromagnet in 158 of 184, missed measured ordered moments by 0.3 μB on average, and gave an order to 10 of 11 that really have none. Its competing phases and elements may have used any of our builds. Put on one zero, their energies agreed within 0.13 meV per atom in nine of ten, but about one magnetic run in fifty ended in another state."}, "notes": ["The moments are spins alone, and a site's is that within a sphere whose radius is about 0.4 of its atom's shortest bond.", "A label such as Cl1 counts that element's sites, in the structure's order.", "In our tests on five chlorides and bromides, the gap in r²SCAN with a U was up to 1.5 eV too narrow.", "With a U, an order of the d orbitals can distort a crystal far more than it really does."], "caution": "Some of these results are doubtful; see the notes after them.", "structure": {"cell": {"a": 6.321, "b": 7.211, "c": 9.426, "beta": 104.04}, "sites": [["Cs", "2a", 0.2449, 0, 0.405], ["K", "2a", 0.3373, 0.4906, 0.0276], ["Fe", "2a", 0.1132, 0.0153, 0.7872], ["Cl", "2a", 0.1689, 0.0491, 0.0389], ["Cl", "2a", 0.239, 0.5008, 0.3473], ["Cl", "2a", 0.2854, 0.7467, 0.7444], ["Cl", "2a", 0.3017, 0.2681, 0.7324]], "relaxed_in": "r²SCAN+U+rVV10 (U = 2.5 eV on Fe)", "starting_structure": "a calculated one from the Alexandria database"}, "values": {"magnetic_order": "antiferromagnetic", "kind_of_order_is_decided_in_this_method": true, "net_moment_μB_per_formula_unit": 0.0, "site_moments_μB": {"Fe": [3.46, -3.46], "Cl1": [0.04, -0.04], "Cl2": [0.04, -0.04], "Cl4": [0.05, -0.05], "Cl3": [0.04, -0.04]}, "list_of_orders": [{"order": "spins opposed in half of the Fe–Fe pairs at 5.82 Å, none at 6.32 Å and half at 6.37 Å", "energy_meV_per_magnetic_atom": -0.7}, {"order": "spins opposed in half of the Fe–Fe pairs at 5.82 Å, all at 6.32 Å and half at 6.37 Å", "energy_meV_per_magnetic_atom": -0.6}, {"order": "the ground state's order (spins opposed in all of the Fe–Fe pairs at 5.82 Å, none at 6.32 Å and all at 6.37 Å)", "energy_meV_per_magnetic_atom": -0.5}, {"order": "spins opposed in none of the Fe–Fe pairs at 5.82 Å, all at 6.32 Å and all at 6.37 Å", "energy_meV_per_magnetic_atom": -0.4}, {"order": "parallel spins", "energy_meV_per_magnetic_atom": 0}]}, "ground_state": {"method": "r²SCAN+U+rVV10", "program": "dft", "energy_above_hull_meV_per_atom": 44}, "notes_on_the_results": {"notes": ["By their coarse meshes of k-points, the list's energies can be several meV off.", "The lowest orders that were compared lie within 1 meV per magnetic atom of each other, so in this method the crystal would order only below about 10 K, if at all, unless other pairs of spins couple more strongly.", "The crystal's relaxation moved far from the starting structure.", "The crystal's relaxation began in space group P2_1/m with 14 atoms in the primitive cell, and didn't keep that symmetry.", "Spins are opposed in all of the Fe–Fe pairs at 5.82 Å and in none at 6.32 Å. The spins form alternating (001) layers, 3.9 to 5.3 Å apart.", "This is the lowest state found from 16 collinear starts. The list's distances and energies, per Fe, are from rougher runs with fewer k-points, on the structure relaxed from parallel spins. With the full k-points, and relaxed only where that promised a gain, this state lies 0.5 meV per Fe below parallel spins. Relaxing this order promised next to no gain, so its structure is the one to which the parallel start relaxed. The order that is lowest in the list has no final run to set against this one, so the pattern of the opposed spins is in doubt. The list leaves out further states, from −0.3 up.", "The electrons with a U may settle in several states, and this is the lowest that a search found in this cell. The orbitals with a U have less symmetry than the starting structure, and the atoms were free to follow. A run that starts from free atoms' orbitals, with high parallel spins, ends instead in another insulating state. That lies 3 meV per atom above the lowest state that a search of the orbitals finds, with both on a starting guess that a learned potential had relaxed and DFT hadn't."]}}